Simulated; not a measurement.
{"formula": "La4RuPd", "space_group": "C2/c", "property": "electric field gradients and quadrupole couplings", "method": {"name": "r²SCAN", "program": "our DFT code", "known_error": "In our tests on 74 crystals, 83 quadrupole couplings of various elements lay typically 10% from the measured ones, and within 25% four times in five, though small ones can be far off."}, "notes": ["The gradients are for atoms at rest. Vzz is the tensor's principal value of largest size. A coupling is the size of eQVzz/h, for the isotope's tabulated quadrupole moment Q (Stone, IAEA, INDC(NDS)-0833, 2021). A site's number counts its element's sites in the structure's order.", "The gradient at Pd is what is left of large parts that cancel. In our repeats of gradients over 0.3 × 10²¹ V/m² that passed our other checks, our DFT code's and VASP's sizes differed by over a quarter at 3 of 36 sites of Pd and 12 of 55 of Pt."], "caution": "Some of these results are doubtful; see the notes after them.", "values": {"sites": {"La1": {"Vzz_1e21_V_per_m2": 8.7, "asymmetry": 0.96, "Vzz_axis": "at 18° to its shortest bond (to Ru)", "isotope": "139La", "quadrupole_coupling_size_MHz": 43.3, "highest_NQR_line_MHz": 8.37}, "La2": {"Vzz_1e21_V_per_m2": -3.65, "asymmetry": 0.83, "Vzz_axis": "at 76° to its shortest bond (to Ru)", "isotope": "139La", "quadrupole_coupling_size_MHz": 18.2, "highest_NQR_line_MHz": 3.61}, "Ru": {"Vzz_1e21_V_per_m2": 2.1, "asymmetry": 0.54, "isotope": "101Ru", "quadrupole_coupling_size_MHz": 23.3, "highest_NQR_line_MHz": 6.66}, "Pd": {"Vzz_1e21_V_per_m2": -4.74, "asymmetry": 0.87, "isotope": "105Pd", "quadrupole_coupling_size_MHz": 75.6, "highest_NQR_line_MHz": 20.4}}}, "structure": {"cell": {"a": 8.825, "b": 15.315, "c": 7.064, "beta": 127.29}, "sites": [["La", "8f", 0.2004, 0.2034, 0.2017], ["La", "8f", 0.2499, 0.0486, 0.7387], ["Ru", "4e", 0, 0.0904, 0.25], ["Pd", "4e", 0, 0.597, 0.25]], "relaxed_in": "r²SCAN", "starting_structure": "a calculated one from the Alexandria database"}, "ground_state": {"method": "r²SCAN", "program": "our DFT code", "energy_above_hull_meV_per_atom": 56, "magnetic_order": "none"}, "notes_on_the_results": {"notes": ["At Ru and Pd, a coarser mesh of k-points may change the gradient by up to a quarter, or by 0.04 × 10²¹ V/m² where it is small.", "Where the asymmetry is near 1, Vzz's sign and axis say little."]}, "run_times": {"this_property": ["Our DFT code, r²SCAN single point with electric field gradients, 2 runs (12 atoms): 28 s (245 k-points) and 42 s (504 k-points) on 16 vCPUs (Intel Xeon)."]}}